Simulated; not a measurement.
{"formula": "NaTlNbCl6", "space_group": "P-31c", "property": "relaxed structure and formation energy", "method": {"name": "r²SCAN+rVV10", "program": "our DFT code"}, "notes": ["A learned potential took the relaxation's first steps, and DFT finished it. No distortion of lower symmetry was looked for, except any that an order of spins or orbitals brings, so the crystal may be unstable against one.", "The values with spin–orbit coupling rest on a further run, with no atom moved and the spins started along c. All the others leave it out. In our tests on six compounds, our DFT code and VASP differed by 0.01 eV per atom on average in the coupling's effect on the formation energy.", "The hull is built from a list of measured and predicted phases of these elements, in the same method. Most of those were relaxed by a learned potential and then loosely by DFT, which in a few left the potential's cell as it was.", "In our tests the cohesive energies of 22 transition metals missed by 0.4 eV per atom on average, and a compound carries its elements' errors in proportion.", "Without spin–orbit coupling, which lowers free atoms of Tl, Pb, Bi and Po, the cohesive energy is too high.", "The formation energy is relative to bcc Na, hcp Tl, bcc Nb and Cl₂ molecules.", "Our list of phases has no other structure of this formula, so none was compared.", "Without a U, the gap in r²SCAN+rVV10 of a compound with moments on an open d shell can be several times too narrow.", "r²SCAN+rVV10 can choose the wrong magnetic order, or give one to a crystal that really has none."], "caution": "Some of these results are doubtful; see the notes after them.", "values": {"formation_energy_eV_per_atom": -1.616, "energy_above_hull_meV_per_atom": 54, "cohesive_energy_eV_per_atom": 3.63, "band_gap_eV": 0.26, "gap_is_direct": true, "least_direct_gap_eV": 0.26, "density_g_per_cm3": 3.39, "volume_Å3_per_atom": 28.98, "magnetic_order": "ferromagnetic", "kind_of_order_is_decided_in_this_method": false, "net_moment_μB_per_formula_unit": 1.0, "formation_energy_with_spin_orbit_eV_per_atom": -1.595, "band_gap_with_spin_orbit_eV": 0.25, "dimensions_of_bonding": 3, "is_polar": false, "nearest_neighbours_Å": {"Nb–Cl": 2.43, "Na–Cl": 2.76, "Tl–Cl": 3.13}, "neighbours": {"Na": "6 Cl at 2.76 Å [NaCl₆ octahedron, angles 74 to 96°]", "Tl": "6 Cl at 3.13 Å [TlCl₆ octahedron]", "Nb": "6 Cl at 2.43 Å [NbCl₆ octahedron, angles 87 to 95°]", "Cl": "1 Nb at 2.43 Å, 1 Na at 2.76 Å and 1 Tl at 3.13 Å"}, "shortest_distances_of_other_pairs_Å": {"Na–Nb": 3.97}, "lowest_mixture_of_other_formulas": [{"formula": "TlNbCl6", "space_group": "C2/c", "share_of_atoms": 0.356, "formation_energy_eV_per_atom": -1.532, "structure_is_from": "the Materials Project"}, {"formula": "Tl2NbCl6", "space_group": "I4/mmm", "share_of_atoms": 0.3, "formation_energy_eV_per_atom": -1.486, "structure_is_from": "Alexandria"}, {"formula": "NaCl", "space_group": "Fm-3m", "share_of_atoms": 0.222, "formation_energy_eV_per_atom": -2.147, "structure_is_from": "the Materials Project"}, {"formula": "Nb3Cl8", "space_group": "P-3m1", "share_of_atoms": 0.122, "formation_energy_eV_per_atom": -1.655, "structure_is_from": "the Materials Project"}], "energy_above_that_mixture_meV_per_atom": 54}, "structure": {"cell": {"a": 6.87, "c": 12.762}, "sites": [["Na", "2c", "1/3", "2/3", 0.25], ["Tl", "2b", 0, 0, 0], ["Nb", "2d", "2/3", "1/3", 0.25], ["Cl", "12i", 0.0366, 0.3921, 0.6386]], "relaxed_in": "r²SCAN+rVV10", "before_relaxation": {"source": "a calculated one from the Alexandria database", "space_group": "P-31c", "cell": {"a": 7.014, "c": 13.337}, "sites": [["Na", "2c", "1/3", "2/3", 0.25], ["Tl", "2b", 0, 0, 0], ["Nb", "2d", "2/3", "1/3", 0.25], ["Cl", "12i", 0.0416, 0.3918, 0.6437]]}}, "notes_on_the_results": {"notes": ["Through its 6 Cl, Na shares edges with 3 Nb, and corners with 6 Tl. Through its 6 Cl, Tl shares corners with 6 Na and 6 Nb. Through its 6 Cl, Nb shares edges with 3 Na, and corners with 6 Tl.", "The magnetic order is undecided, since the lowest states are too close to rank with confidence.", "The gap depends on the order: in r²SCAN+rVV10 and on the same k-points, another state, with opposed spins and no net moment, has a gap that is 0.15 eV wider.", "A distortion to a lower symmetry strains the crystal by up to 0.8% and shifts atoms by up to 0.03 Å, which is averaged out in the structure that is given. Before that averaging, Nb has 6 Cl (2 at 2.41, 2 at 2.43 and 2 at 2.44 Å).", "The band gap is direct, at M. Both edges of the gap belong to the majority spin.", "Spin–orbit coupling changes the gap by at most a third, and on average narrows the direct gaps by under a third of the least one, so the bands are taken not to be inverted by it."], "on_the_method": {"known_error": "On compounds with a large volume per atom in our tests, it missed measured formation enthalpies by 0.06 eV per atom and volumes by 1.7% on average. Its competing phases and elements may have used any of our builds. Put on one zero, their energies agreed within 0.13 meV per atom in nine of ten, but about one magnetic run in fifty ended in another state."}}, "run_times": {"relaxation_and_ground_state": ["The learned potential PET-MAD, first guess at the structure, which DFT may not use (18 atoms): 8 s on 4 vCPUs (AMD EPYC).", "Our DFT code, r²SCAN+rVV10 single point (18 atoms, 32 k-points, spin-polarised): 1.9 min on 4 vCPUs (Intel Xeon).", "Our DFT code, r²SCAN+rVV10 single point, 7 runs (spin-polarised, light settings): from 15 s to 43 s (both of those: 18 atoms, 75 k-points) on 16 vCPUs (Intel Xeon), summing to 2.8 min.", "Our DFT code, r²SCAN+rVV10 relaxation, 3 runs (18 atoms, spin-polarised): from 62 s (75 k-points, 2 steps) to 4.8 min (75 k-points, 10 steps) on 16 vCPUs (Intel Xeon), summing to 7.2 min.", "Our DFT code, r²SCAN+rVV10 single point (18 atoms, 75 k-points, light settings): 13 s on 4 vCPUs (Intel Xeon).", "Our DFT code, r²SCAN+rVV10 single point, 15 runs (spin-polarised): from 11 s (18 atoms, 42 k-points, light settings) to 61 s (36 atoms, 48 k-points, light settings) on 16 vCPUs (Intel Xeon), summing to 7.1 min.", "Our DFT code, r²SCAN+rVV10 relaxation, 3 runs (spin-polarised): from 58 s (18 atoms, 42 k-points, 8 steps) to 2.2 min (36 atoms, 24 k-points, 7 steps) on 16 vCPUs (Intel Xeon), summing to 4.2 min.", "Our DFT code, r²SCAN+rVV10 single point with band energies, 3 runs (18 atoms, spin-polarised): from 13 s (24 k-points, bands at 13 k-points) to 41 s (75 k-points, bands at 95 k-points) on 16 vCPUs (Intel Xeon), summing to 86 s.", "Our DFT code, r²SCAN+rVV10+SOC single point with band energies, 2 runs (18 atoms, 24 k-points): 44 s (bands at 13 k-points) and 51 s (with a search for the band edges over many further k-points) on 16 vCPUs (Intel Xeon).", "Together these used 6.6 vCPU-hours."]}}